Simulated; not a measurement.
{"formula": "AgFeO2", "space_group": "R-3m", "property": "infrared spectrum", "method": {"name": "r²SCAN+U (U = 2.5 eV on Fe), from the harmonic vibrations at Γ and the Born charges, with those charges from Berry phases, and with the electronic permittivity in HSE06", "program": "dft", "known_error": "In our tests of r²SCAN on 200 measured infrared and Raman lines of 41 crystals, half of the frequencies were within 1.6% and nine in ten within 7%, soft ones worst, but no intensity was compared with a measurement; none of those tests was on a magnet."}, "notes": ["In our tests HSE06's electronic permittivity was 5% below the measured one in MnO, and 7 to 25% below PBEsol+U's in four oxides.", "By symmetry, the optical modes are A1g + Eg, seen in Raman spectra alone; and 2A2u + 2Eu, seen in infrared spectra alone.", "Only a few kinds of bond are examined in naming a mode's motion, so it may also stretch others.", "The magnetic order has less symmetry than the atoms, and the modes are averaged over its domains, so any splitting that it causes is left out.", "The lines are at their harmonic, transverse frequencies. Stability away from Γ wasn't calculated. Intensities are areas, averaged over directions and for a mole of the formula as it's written. A relative one has the largest as 100, and is null where symmetry forbids the line. Brackets give the direction of the field that is absorbed. Only the main shares of the kinetic energy are given.", "The remaining notes are on the crystal's structure and ground state.", "In our tests on oxides, the gap in r²SCAN with a U missed measured ones by 0.5 eV on average, and was about as often too wide as too narrow.", "r²SCAN+U can choose the wrong magnetic order, or give one to a crystal that really has none."], "caution": "The crystal's structure or ground state is in some doubt; see the notes after the results.", "structure": {"cell": {"a": 3.043, "c": 18.672}, "sites": [["Ag", "3a", 0, 0, 0], ["Fe", "3b", 0, 0, 0.5], ["O", "6c", 0, 0, 0.1118]], "relaxed_in": "r²SCAN+U (U = 2.5 eV on Fe)", "starting_structure": "a measured one from the Crystallography Open Database"}, "values": {"infrared_active_lines": 4, "strongest_line_cm-1": 329, "its_intensity_km_per_mol": 2055, "total_intensity_km_per_mol": 2846, "highest_polar_longitudinal_frequency_cm-1": 651, "lines": [{"frequency_cm-1": 84, "symmetry": "Eu (⊥ c)", "relative_intensity": 0, "raman_active": false, "kinetic_energy": "Ag 45%, Fe 41%"}, {"frequency_cm-1": 293, "symmetry": "A2u (∥ c)", "relative_intensity": 0, "raman_active": false, "kinetic_energy": "Fe 59%, Ag 39%"}, {"frequency_cm-1": 329, "symmetry": "Eu (⊥ c)", "relative_intensity": 100, "raman_active": false, "kinetic_energy": "O 69%, Fe 31%", "motion": "stretches Fe–O"}, {"frequency_cm-1": 351, "symmetry": "Eg", "relative_intensity": null, "raman_active": true, "kinetic_energy": "O 100%", "motion": "stretches Fe–O"}, {"frequency_cm-1": 532, "symmetry": "A2u (∥ c)", "relative_intensity": 38, "raman_active": false, "kinetic_energy": "O 82%", "motion": "stretches Ag–O and Fe–O"}, {"frequency_cm-1": 633, "symmetry": "A1g", "relative_intensity": null, "raman_active": true, "kinetic_energy": "O 100%", "motion": "stretches Ag–O and Fe–O"}]}, "ground_state": {"method": "r²SCAN+U", "program": "dft", "energy_above_hull_meV_per_atom": 0, "magnetic_order": "antiferromagnetic"}, "notes_on_the_results": {"notes": ["The Born charges, as means over directions and each element's atoms, are 1.09 for Ag, 3.67 for Fe and −2.38 for O. A line's dipole needn't follow from the mean Born charges, since their principal values run from 0.67 to 1.93 for Ag and from 2.63 to 4.19 for Fe.", "The remaining notes are on the crystal's structure and ground state.", "In its magnetic order, a distortion strains the crystal by up to 0.2%, which is averaged out in the structure that is given."]}, "run_times": {"this_property": ["r²SCAN+U finite-difference Γ-point phonons with their ground state (16 atoms, 81 k-points, spin-polarised): 3.3 min on 16 vCPUs (AMD EPYC).", "r²SCAN+U single point with Berry-phase polarisation, 17 runs (16 atoms, 10×10×10 k-mesh, spin-polarised): 64 s to 3.8 min each on 16 vCPUs, summing to 41 min.", "HSE06 single point (16 atoms, 24 k-points, spin-polarised): 24 s on 16 vCPUs (AMD EPYC).", "HSE06 DFPT permittivity and Born charges with their ground state (16 atoms, 24 k-points, further k-points of its own for the field's response, spin-polarised): 14 min on 16 vCPUs (AMD EPYC).", "Together these used 16 vCPU-hours."]}}